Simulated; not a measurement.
{"material": "amorphous SiO₂/largely crystalline HfO₂ with an oxide layer of 50% Hg and 50% Yb", "family": "dipole layers between amorphous silica and largely crystalline hafnia", "design": {"dopant": "Yb", "codopant": "Hg", "share": 50}, "added_cations_1e14_per_cm2": {"Hg": 3.63, "Yb": 3.63}, "method": "Learned potentials made this structure. NEP89 quenched the two films, and PET-MAD relaxed them, and then, with every mass set to 25 u, melted the middle of the stack at 5000 K, held it at 3200 K for 4.5 ps, cooled it to 1400 K in 9 ps and then to 100 K, and relaxed it. r²SCAN in VASP at 420 eV (PAW, Γ point, dipole correction) then relaxed it for up to 12 steps, towards 0.12 eV/Å. Atoms tagged 0 stayed where the potentials put them, and those tagged 2 moved as one body. A threshold shift is the vacuum step of a blank, which is the same stack with a layer of HfO₂, less this stack's. The learned potential is poor for open 4f shells, so it melted Lu in place of Yb, and only the DFT relaxation tells the two apart. There Yb is trivalent, with its 4f electrons held in the core, so their levels are left out of the gap. Our DFT code has no PAW file of Eu, Gd or Yb with 4f in the core, so VASP calculated these cells. The undoped ones are our DFT code's.", "check_against_measurements": "This method missed its check: for six elements, differences between mean shifts were 0.32 V off, where 0.25 was allowed and predicting no change gives 0.44. That supports a large change's direction, and not its size. The other quantities are unchecked. No measured shift was compared for Hg. No measured shift was compared for Yb.", "limits": "There is no silicon channel, gate metal or fixed charge, and the layer was put at the interface by hand. The potentials have no explicit long-range electrostatics. PET-MAD's energies favour large dipoles more than r²SCAN's do, so it probably exaggerates differences between layers. The slab's free faces can set its gap. The melt's height is fixed by an assumed volume for each oxide, which the added thickness mostly repeats.", "note": "This is one small glass. Its step scatters from glass to glass by 0.6 to 1.2 V, depending on the layer, so only the mean of many is a prediction. A state's shares are of its weight inside VASP's PAW spheres, and another division would give other shares.", "zero_of_the_shifts": "The blank only adds HfO₂ to HfO₂, which should shift nothing, yet its vacuum step lies 0.26 ± 0.05 V from that of the stack with no layer, for an unknown cause. So the zero of these shifts is unsure by about that much, and those from the blank were mostly more negative than the measured ones.", "left_out_of_the_mean_because": "the gap was under 0.2 eV", "r2SCAN": {"vacuum_step_hafnia_less_silica_eV": -1.231, "slab_gap_eV": 0.021, "highest_filled_state_shares": {"Si": 0.01, "O": 0.97, "Hf": 0.02, "Hg": 0.0, "Yb": 0.01}, "lowest_empty_state_shares": {"Si": 0.0, "O": 0.93, "Hf": 0.03, "Hg": 0.01, "Yb": 0.03}, "threshold_shift_V": -0.553, "largest_force_left_eV_per_angstrom": 0.776, "dopants": {"Hg": {"effective_coordination_number": 1.67, "oxygen_bond_angstrom": 2.089, "share_of_its_oxygens_on_Si": 0.71, "share_of_its_oxygens_on_Hf": 0.29}, "Yb": {"effective_coordination_number": 5.68, "oxygen_bond_angstrom": 2.21, "share_of_its_oxygens_on_Si": 0.4, "share_of_its_oxygens_on_Hf": 0.65}}, "Si_O_Si_bridges": 42, "oxygens_on_one_Si": 12, "O_O_bonds": 0}, "structure_from_the_learned_potentials": {"cell_angstrom": [10.5, 10.5, 29.0], "elements": "Si Si Si O O Si O Si O O O O O Si O Si O Si O O O Si O O Si O O O O O Si Si Si O Si Si O Si O O O O Si O Si O O O O O Si Si O O O Si Si O O O Si O O Si O O O O O O O O O O Hf O Hf Hf Hf O O Hf O O O O O O Hf Hf O Hf Hf O O Hf Hf O O Hf Hf Hf O O O Hf O Hf O Hf Hf O O O O O Hf O O Hf O O O O O O O O O O Hf O O O O O Hf O O Hf O O O Hf Hg O O O Yb Yb Hg Yb Hg Hg O O O Yb O O O O", "tags": "011111111000010101011101111100100011001111100111110000000001000010010111211122221121122112212122121221212111221211121122111121211211222121222221111111111111111111", "positions_angstrom": [[6.223, 4.49, 6.48], [6.115, 4.163, 9.62], [8.56, 2.646, 10.939], [4.284, 3.579, 12.706], [7.813, 0.219, 15.808], [2.479, 5.759, 9.551], [3.229, 5.324, 8.282], [8.292, 4.117, 13.644], [0.53, 9.866, 13.78], [4.187, 0.811, 5.83], [7.568, 8.087, 5.931], [6.368, 3.982, 8.008], [7.666, 4.291, 5.732], [5.799, 7.942, 13.831], [9.73, 7.758, 7.413], [3.176, 0.835, 11.307], [4.166, 2.169, 8.024], [7.323, 0.044, 11.66], [9.373, 4.705, 7.667], [8.406, 1.049, 10.934], [2.574, 2.339, 11.145], [0.903, 8.31, 13.349], [4.89, 8.663, 6.285], [0.796, 8.243, 11.65], [5.08, 0.534, 13.583], [6.352, 5.625, 10.313], [8.308, 7.138, 11.282], [6.624, 9.6, 10.511], [3.679, 10.112, 8.123], [10.27, 10.38, 7.14], [6.917, 9.454, 8.94], [9.988, 9.17, 8.154], [6.169, 7.696, 6.74], [6.127, 0.39, 8.305], [6.982, 6.278, 11.675], [3.575, 3.672, 11.28], [9.416, 6.224, 5.383], [9.2, 7.764, 5.878], [0.765, 5.229, 9.337], [7.336, 5.184, 12.827], [7.376, 3.334, 14.697], [8.898, 3.16, 12.432], [1.631, 8.706, 10.289], [8.571, 9.499, 8.831], [10.389, 3.931, 8.679], [4.695, 3.61, 10.12], [9.755, 3.198, 9.955], [7.216, 3.226, 10.321], [2.445, 7.358, 9.934], [5.242, 9.44, 13.832], [9.216, 4.729, 6.036], [3.746, 9.859, 6.503], [6.428, 7.874, 8.364], [5.076, 3.48, 5.875], [2.205, 9.547, 5.963], [0.645, 10.102, 5.807], [0.906, 2.618, 6.137], [0.977, 9.071, 8.774], [0.717, 1.18, 5.335], [2.699, 5.006, 11.004], [3.995, 2.358, 6.404], [5.842, 6.102, 6.442], [2.51, 2.918, 6.012], [4.596, 0.791, 8.786], [4.482, 0.811, 10.363], [0.59, 2.769, 7.757], [10.373, 3.712, 5.461], [2.26, 10.116, 10.781], [10.183, 8.895, 5.112], [2.24, 7.644, 13.966], [6.21, 0.936, 12.471], [5.93, 7.312, 12.347], [9.756, 4.613, 22.066], [4.499, 5.127, 16.381], [7.928, 4.64, 18.602], [1.317, 5.853, 20.193], [1.008, 0.478, 22.359], [6.256, 8.387, 23.456], [2.752, 3.14, 23.458], [6.256, 9.86, 22.067], [6.228, 3.408, 17.969], [9.49, 1.79, 19.583], [6.256, 1.888, 21.873], [0.961, 1.37, 20.118], [4.585, 8.433, 19.815], [4.504, 1.844, 23.831], [1.006, 1.848, 23.831], [1.998, 8.868, 19.18], [6.322, 1.92, 19.605], [9.756, 3.142, 23.458], [2.758, 9.863, 22.073], [8.043, 10.113, 17.694], [6.253, 3.139, 23.458], [8.062, 5.668, 16.825], [1.006, 7.096, 23.832], [9.759, 8.391, 23.46], [4.361, 9.849, 18.336], [2.756, 1.891, 21.873], [5.098, 1.385, 14.928], [4.506, 0.477, 22.358], [4.504, 5.725, 22.352], [2.977, 7.158, 15.873], [6.259, 7.137, 21.869], [4.491, 5.877, 20.236], [8.002, 1.844, 23.829], [0.452, 8.735, 17.895], [9.236, 8.67, 16.63], [2.853, 1.889, 19.632], [8.007, 7.094, 23.825], [1.005, 5.73, 22.355], [6.267, 7.246, 19.791], [1.002, 4.291, 23.885], [7.879, 5.961, 20.145], [10.096, 7.578, 13.993], [9.872, 10.345, 18.572], [4.505, 4.285, 23.879], [1.047, 5.097, 18.361], [1.324, 5.514, 16.133], [9.762, 1.893, 21.875], [2.757, 8.389, 23.458], [4.789, 7.022, 14.724], [4.594, 3.103, 19.832], [1.645, 8.523, 16.382], [5.991, 0.511, 17.99], [8.004, 4.286, 23.881], [2.504, 3.609, 18.47], [9.758, 9.863, 22.071], [6.926, 8.43, 18.292], [9.936, 3.881, 18.59], [6.255, 4.61, 22.066], [2.862, 7.254, 19.84], [4.357, 8.32, 16.946], [4.508, 7.092, 23.825], [2.755, 7.14, 21.871], [9.767, 7.142, 21.872], [4.51, 0.611, 20.197], [8.005, 5.725, 22.354], [7.904, 0.564, 20.222], [2.753, 4.613, 22.07], [8.006, 0.475, 22.358], [4.508, 9.534, 23.883], [8.005, 9.535, 23.884], [1.008, 9.539, 23.888], [4.418, 4.595, 18.465], [1.244, 1.271, 14.224], [6.04, 5.891, 18.368], [9.562, 4.79, 14.39], [8.242, 1.725, 17.921], [6.226, 6.931, 16.508], [8.837, 9.328, 14.518], [1.18, 3.678, 15.042], [9.765, 6.44, 15.803], [9.824, 6.229, 10.465], [4.52, 4.267, 14.546], [7.894, 3.161, 20.061], [2.929, 6.228, 18.085], [10.492, 6.799, 18.0], [6.728, 2.028, 16.158], [3.019, 0.734, 18.036], [8.081, 9.636, 12.684], [7.169, 7.838, 14.745], [3.582, 0.628, 12.857]]}, "structure_after_r2SCAN": {"cell_angstrom": [10.5, 10.5, 29.0], "elements": "Si Si Si O O Si O Si O O O O O Si O Si O Si O O O Si O O Si O O O O O Si Si Si O Si Si O Si O O O O Si O Si O O O O O Si Si O O O Si Si O O O Si O O Si O O O O O O O O O O Hf O Hf Hf Hf O O Hf O O O O O O Hf Hf O Hf Hf O O Hf Hf O O Hf Hf Hf O O O Hf O Hf O Hf Hf O O O O O Hf O O Hf O O O O O O O O O O Hf O O O O O Hf O O Hf O O O Hf Hg O O O Yb Yb Hg Yb Hg Hg O O O Yb O O O O", "tags": "011111111000010101011101111100100011001111100111110000000001000010010111211122221121122112212122121221212111221211121122111121211211222121222221111111111111111111", "positions_angstrom": [[6.223, 4.49, 6.48], [6.178, 4.151, 9.657], [8.62, 2.636, 11.016], [4.41, 3.608, 12.887], [7.566, 0.281, 16.039], [2.345, 5.823, 9.899], [3.221, 5.513, 8.622], [8.284, 4.117, 13.758], [0.235, 9.976, 14.093], [4.187, 0.811, 5.83], [7.568, 8.087, 5.931], [6.368, 3.982, 8.008], [7.666, 4.291, 5.732], [5.622, 7.919, 14.013], [9.73, 7.758, 7.413], [3.139, 0.866, 11.375], [4.166, 2.169, 8.024], [7.289, 0.012, 11.782], [9.373, 4.705, 7.667], [8.41, 1.042, 11.152], [2.631, 2.408, 11.275], [0.64, 8.448, 13.584], [4.89, 8.663, 6.285], [0.541, 8.495, 11.866], [4.987, 0.527, 13.685], [6.396, 5.601, 10.413], [8.211, 7.187, 11.446], [6.667, 9.612, 10.549], [3.679, 10.112, 8.123], [10.27, 10.38, 7.14], [6.92, 9.459, 8.962], [9.988, 9.17, 8.154], [6.169, 7.696, 6.74], [6.127, 0.39, 8.305], [6.911, 6.271, 11.83], [3.681, 3.682, 11.462], [9.416, 6.224, 5.383], [9.2, 7.764, 5.878], [0.686, 5.21, 9.543], [7.302, 5.175, 12.974], [7.41, 3.283, 14.814], [8.951, 3.254, 12.493], [1.413, 8.838, 10.457], [8.571, 9.499, 8.831], [10.389, 3.931, 8.679], [4.768, 3.597, 10.248], [9.789, 3.104, 9.945], [7.307, 3.209, 10.307], [2.2, 7.408, 10.332], [5.092, 9.428, 13.944], [9.216, 4.729, 6.036], [3.746, 9.859, 6.503], [6.428, 7.874, 8.364], [5.076, 3.48, 5.875], [2.205, 9.547, 5.963], [0.645, 10.102, 5.807], [0.906, 2.618, 6.137], [0.977, 9.071, 8.774], [0.717, 1.18, 5.335], [2.736, 5.009, 11.276], [3.995, 2.358, 6.404], [5.842, 6.102, 6.442], [2.51, 2.918, 6.012], [4.596, 0.791, 8.786], [4.407, 0.752, 10.37], [0.59, 2.769, 7.757], [10.373, 3.712, 5.461], [2.074, 10.262, 10.853], [10.183, 8.895, 5.112], [1.992, 7.824, 14.228], [6.127, 0.888, 12.559], [5.818, 7.239, 12.549], [9.468, 4.667, 22.162], [4.263, 5.212, 16.586], [7.666, 4.728, 18.792], [1.046, 5.936, 20.349], [0.719, 0.532, 22.455], [5.968, 8.441, 23.552], [2.464, 3.194, 23.554], [5.968, 9.914, 22.163], [5.957, 3.482, 18.147], [9.237, 1.873, 19.776], [5.967, 1.942, 21.969], [0.69, 1.408, 20.274], [4.31, 8.515, 19.952], [4.216, 1.897, 23.927], [0.718, 1.902, 23.927], [1.71, 9.005, 19.409], [6.019, 2.0, 19.78], [9.467, 3.196, 23.554], [2.469, 9.917, 22.168], [7.766, 10.152, 17.93], [5.964, 3.193, 23.554], [7.8, 5.702, 16.996], [0.718, 7.15, 23.928], [9.471, 8.445, 23.556], [4.053, 9.955, 18.499], [2.468, 1.945, 21.969], [5.029, 1.384, 15.035], [4.217, 0.53, 22.454], [4.215, 5.779, 22.447], [2.727, 7.301, 16.134], [5.971, 7.191, 21.965], [4.208, 5.958, 20.366], [7.713, 1.898, 23.925], [0.146, 8.796, 18.145], [8.933, 8.687, 16.889], [2.543, 1.96, 19.745], [7.718, 7.148, 23.921], [0.717, 5.784, 22.451], [5.974, 7.33, 19.934], [0.714, 4.344, 23.981], [7.617, 6.056, 20.298], [9.861, 7.641, 14.225], [9.6, 10.425, 18.788], [4.216, 4.339, 23.975], [0.774, 5.182, 18.55], [1.073, 5.638, 16.348], [9.474, 1.947, 21.97], [2.468, 8.443, 23.554], [4.556, 7.078, 14.929], [4.298, 3.168, 19.998], [1.367, 8.614, 16.667], [5.712, 0.58, 18.159], [7.716, 4.34, 23.976], [2.231, 3.686, 18.624], [9.47, 9.917, 22.167], [6.663, 8.478, 18.461], [9.686, 3.945, 18.825], [5.967, 4.664, 22.162], [2.593, 7.364, 19.969], [4.131, 8.418, 17.128], [4.219, 7.146, 23.921], [2.466, 7.194, 21.967], [9.478, 7.196, 21.968], [4.2, 0.68, 20.316], [7.716, 5.779, 22.45], [7.612, 0.611, 20.361], [2.464, 4.667, 22.166], [7.717, 0.529, 22.454], [4.22, 9.587, 23.979], [7.716, 9.589, 23.98], [0.72, 9.593, 23.984], [4.153, 4.658, 18.653], [1.081, 1.346, 14.506], [5.795, 5.945, 18.544], [9.48, 4.87, 14.554], [7.986, 1.828, 18.112], [5.988, 6.994, 16.719], [8.569, 9.398, 14.793], [1.038, 3.793, 15.255], [9.506, 6.5, 16.042], [9.702, 6.187, 10.667], [4.406, 4.364, 14.744], [7.607, 3.242, 20.255], [2.662, 6.324, 18.247], [10.171, 6.85, 18.217], [6.551, 2.109, 16.338], [2.72, 0.839, 18.135], [7.952, 9.572, 12.859], [6.969, 7.844, 14.975], [3.507, 0.631, 12.936]]}, "run_times": ["melt and quench of 2 cells with the learned potential PET-MAD, 64 runs (162 atoms): 2,066 to 5,110 s each on 4 vCPUs (AMD EPYC, Intel Xeon).", "r²SCAN relaxation in VASP, 114 runs (162 atoms): 1,235 to 19,064 s each on 16 vCPUs (AMD EPYC, Intel Xeon).", "HSE06 single point in VASP, 3 runs (162 atoms): 1,603 to 1,974 s each on 16 vCPUs (AMD EPYC)."]}